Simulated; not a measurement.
{"formula": "Rb2ThUN4", "space_group": "P2/m", "property": "electric field gradients and quadrupole couplings", "method": {"name": "r²SCAN", "program": "dft", "known_error": "In our tests on 74 crystals, 83 quadrupole couplings of various elements lay typically 10% from the measured ones, and within 25% four times in five, though small ones can be far off."}, "notes": ["The gradients are for atoms at rest. Vzz is the tensor's principal value of largest size. A coupling is the size of eQVzz/h, for the isotope's tabulated quadrupole moment Q (Stone, IAEA, INDC(NDS)-0833, 2021). A site's number counts its element's sites in the structure's order. The gradients are calculated with harder PAW data than usual, which can change the gradients at elements other than U by about a tenth.", "Spin–orbit coupling is left out, which can move the gradients at and beside Th and U. In our tests it moved some heavy elements' by next to nothing, and Bi's in Bi₂Se₃ by over half.", "The remaining notes are on the crystal's structure and ground state.", "In our tests against measurement, r²SCAN bound U₂N₃ too strongly, by 0.12 to 0.15 eV per atom, though it had UN's formation energy right.", "The gap in r²SCAN is typically 20 to 30% too narrow, by our tests.", "With spin–orbit coupling a gap in r²SCAN is usually too narrow, so it needn't be nearer the real one than the gap without."], "caution": "Some of these results are doubtful; see the notes after them.", "values": {"sites": {"Rb1": {"Vzz_1e21_V_per_m2": -11.2, "asymmetry": 0.03, "isotope": "87Rb", "quadrupole_coupling_size_MHz": 36.3, "highest_NQR_line_MHz": 18.1}, "Rb2": {"Vzz_1e21_V_per_m2": -15.2, "asymmetry": 0.22, "isotope": "87Rb", "quadrupole_coupling_size_MHz": 48.9, "highest_NQR_line_MHz": 24.7}, "Th": {"Vzz_1e21_V_per_m2": 79.5, "asymmetry": 0.48, "isotope": "229Th", "quadrupole_coupling_size_MHz": 5975, "highest_NQR_line_MHz": 1721}, "U": {"Vzz_1e21_V_per_m2": 73.5, "asymmetry": 0.37, "Vzz_axis": "at 67° to its shortest bond (to N)"}, "N1": {"Vzz_1e21_V_per_m2": 2.04, "asymmetry": 0.53, "isotope": "14N", "quadrupole_coupling_size_MHz": 1.01, "highest_NQR_line_MHz": 0.891}, "N2": {"Vzz_1e21_V_per_m2": -1.9, "asymmetry": 0.93, "isotope": "14N", "quadrupole_coupling_size_MHz": 0.94, "highest_NQR_line_MHz": 0.923}}}, "structure": {"cell": {"a": 6.253, "b": 3.648, "c": 7.027, "beta": 107.17}, "sites": [["Rb", "1a", 0, 0, 0], ["Rb", "1e", 0.5, 0.5, 0], ["Th", "1f", 0, 0.5, 0.5], ["U", "1g", 0.5, 0, 0.5], ["N", "2m", 0.2532, 0, 0.6531], ["N", "2n", 0.3, 0.5, 0.3449]], "relaxed_in": "r²SCAN", "starting_structure": "a calculated one from the Alexandria database"}, "ground_state": {"method": "r²SCAN", "program": "dft", "energy_above_hull_meV_per_atom": 1, "magnetic_order": "none"}, "notes_on_the_results": {"notes": ["Where the asymmetry is near 1, Vzz's sign and axis say little."]}, "run_times": {"this_property": ["r²SCAN single point with electric field gradients (8 atoms, 240 k-points, 800 eV cutoff): 1.8 min on 4 vCPUs (Intel Xeon)."]}}